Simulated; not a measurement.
{"material": "amorphous SiO₂/largely crystalline HfO₂ with an oxide layer of 75% Ge and 25% Ti", "family": "dipole layers between amorphous silica and largely crystalline hafnia", "design": {"dopant": "Ge", "codopant": "Ti", "share": 25}, "added_cations_1e14_per_cm2": {"Ge": 5.44, "Ti": 1.81}, "method": "Learned potentials made this structure. NEP89 quenched the two films, and PET-MAD relaxed them, and then, with every mass set to 25 u, melted the middle of the stack at 5000 K, held it at 3200 K for 4.5 ps, cooled it to 1400 K in 9 ps and then to 100 K, and relaxed it. r²SCAN at 500 eV (PAW, Γ point, dipole correction) then relaxed it for up to 12 steps, towards 0.12 eV/Å. Atoms tagged 0 stayed where the potentials put them, and those tagged 2 moved as one body. The undoped stacks' and crystalline oxides' values were calculated beforehand in the DFT code, with the same PAW files. A threshold shift is the vacuum step of a blank, which is the same stack with a layer of HfO₂, less this stack's.", "check_against_measurements": "This method missed its check: for six elements, differences between mean shifts were 0.32 V off, where 0.25 was allowed and predicting no change gives 0.44. That supports a large change's direction, and not its size. The other quantities are unchecked. No measured shift was compared for Ge. Measured with Ti alone, in other stacks: about +0.25 V for 1 nm of its oxide (Maeng et al., Applied Physics Letters 96, 082905, 2010).", "limits": "There is no silicon channel, gate metal or fixed charge, and the layer was put at the interface by hand. The potentials have no explicit long-range electrostatics. PET-MAD's energies favour large dipoles more than r²SCAN's do, so it probably exaggerates differences between layers. The slab's free faces can set its gap. The melt's height is fixed by an assumed volume for each oxide, which the added thickness mostly repeats.", "note": "This is one small glass. Its step scatters from glass to glass by 0.6 to 1.2 V, depending on the layer, so only the mean of many is a prediction. A state's shares are as the DFT code divides it among the atoms, and another division would give other shares.", "zero_of_the_shifts": "The blank only adds HfO₂ to HfO₂, which should shift nothing, yet its vacuum step lies 0.26 ± 0.05 V from that of the stack with no layer, for an unknown cause. So the zero of these shifts is unsure by about that much, and those from the blank were mostly more negative than the measured ones. This layer's mean shift is negative from the blank and positive from the stack with no layer, so the calculation doesn't show which way it moves a threshold.", "threshold_shift_of_all_cells_V": {"mean": -0.03, "standard_error": 0.064, "cells": 124, "mean_from_the_stack_with_no_layer": 0.237}, "r2SCAN": {"vacuum_step_hafnia_less_silica_eV": -2.274, "slab_gap_eV": 3.824, "highest_filled_state_shares": {"O": 0.95, "Si": 0.0, "Hf": 0.02, "Ti": 0.01, "Ge": 0.02}, "lowest_empty_state_shares": {"O": 0.22, "Si": 0.01, "Hf": 0.01, "Ti": 0.72, "Ge": 0.03}, "threshold_shift_V": 0.703, "largest_force_left_eV_per_angstrom": 0.048, "dopants": {"Ge": {"effective_coordination_number": 3.97, "oxygen_bond_angstrom": 1.741, "share_of_its_oxygens_on_Si": 0.38, "share_of_its_oxygens_on_Hf": 0.29}, "Ti": {"effective_coordination_number": 4.45, "oxygen_bond_angstrom": 1.875, "share_of_its_oxygens_on_Si": 0.25, "share_of_its_oxygens_on_Hf": 0.38}}, "Si_O_Si_bridges": 42, "oxygens_on_one_Si": 12, "O_O_bonds": 0}, "structure_from_the_learned_potentials": {"cell_angstrom": [10.5, 10.5, 29.0], "elements": "O Si Si O O Si Si O O Si O O O O O O Si Si O O O O O Si O O O O O Si O O Si Si Si O O O O O Si O Si O O Si O Si O O O O O O Si Si Si O Si O Si O O O O O Si Si Si O O O O O O O Hf O O Hf Hf O Hf O Hf O O Hf O O O Hf O O Hf O Hf O O Hf O O O O Hf O O O Hf Hf O O O Hf O Hf O Hf O O O Hf O Hf O Hf O O O Hf O O Hf O O Hf O Hf O O O Hf O O Ti O Ge O Ge O O O Ge O Ge Ge O O O O O Ge O O O O O Ti", "tags": "011101101001001000001100111100000101100011010011010001100011010011011000122121121211212112122221111211222212211222212111211221121211122122112122111111111111111111111111", "positions_angstrom": [[3.617, 1.126, 7.345], [1.33, 1.341, 10.695], [6.828, 1.6, 10.973], [8.078, 0.997, 10.178], [2.63, 7.328, 5.519], [6.807, 6.57, 11.837], [2.721, 1.607, 12.949], [6.095, 4.151, 5.756], [5.813, 8.497, 15.301], [1.507, 3.139, 6.141], [9.418, 0.23, 5.972], [2.021, 7.978, 10.074], [2.141, 4.634, 5.902], [0.182, 6.115, 5.964], [6.076, 2.743, 10.091], [10.441, 2.784, 5.809], [6.279, 2.517, 5.946], [1.749, 6.162, 6.295], [7.219, 9.412, 6.824], [8.988, 1.961, 7.895], [5.973, 0.298, 11.334], [7.215, 2.272, 12.375], [2.459, 2.173, 5.245], [8.832, 9.543, 6.925], [6.785, 5.124, 12.508], [4.331, 8.945, 10.752], [6.901, 7.777, 12.912], [6.179, 3.544, 14.719], [9.32, 8.074, 6.529], [2.61, 7.685, 8.614], [4.846, 8.746, 6.286], [6.202, 2.205, 7.545], [6.778, 5.261, 6.746], [7.076, 8.591, 14.3], [9.443, 6.507, 6.9], [0.046, 1.604, 9.789], [8.953, 3.83, 13.659], [1.699, 2.822, 7.736], [9.465, 6.393, 8.532], [7.808, 2.2, 5.494], [1.251, 7.428, 11.379], [5.406, 6.672, 11.047], [3.26, 8.761, 6.062], [10.232, 7.502, 10.864], [5.09, 1.649, 5.229], [9.194, 1.832, 6.271], [2.613, 1.52, 9.714], [4.634, 10.095, 11.843], [9.324, 9.931, 8.424], [7.843, 6.713, 10.613], [3.969, 6.852, 8.928], [2.619, 8.9, 7.54], [6.53, 4.688, 8.246], [0.906, 10.407, 11.367], [4.35, 9.076, 14.892], [3.077, 2.262, 8.372], [6.088, 8.315, 7.192], [6.265, 6.781, 6.701], [9.336, 6.336, 10.157], [1.592, 2.346, 11.99], [3.602, 1.123, 5.714], [3.817, 5.199, 14.042], [8.343, 5.433, 6.402], [1.749, 6.509, 7.902], [8.999, 5.771, 16.42], [1.969, 0.528, 13.927], [5.746, 3.326, 8.623], [9.254, 0.938, 9.103], [4.968, 7.704, 9.912], [5.972, 8.356, 8.824], [3.092, 10.142, 5.212], [4.138, 3.494, 8.472], [4.094, 10.301, 19.205], [0.386, 7.954, 21.765], [0.435, 9.706, 23.72], [9.611, 9.431, 19.356], [1.801, 9.704, 22.245], [1.719, 8.3, 12.696], [7.498, 10.16, 14.057], [7.05, 2.697, 22.263], [0.447, 8.037, 19.691], [5.638, 0.952, 21.775], [7.902, 2.703, 18.108], [6.638, 1.022, 18.048], [9.641, 4.448, 23.355], [4.291, 7.977, 18.065], [8.493, 9.702, 23.785], [0.466, 4.525, 19.658], [1.68, 6.283, 20.094], [8.161, 4.447, 21.976], [8.598, 2.927, 16.289], [7.05, 6.198, 22.263], [3.236, 9.702, 23.779], [8.495, 6.201, 23.785], [1.8, 2.703, 22.242], [6.681, 9.681, 20.043], [5.725, 7.837, 19.529], [7.294, 7.908, 18.181], [6.9, 2.745, 20.134], [7.053, 9.699, 22.258], [1.568, 9.7, 20.208], [8.852, 10.239, 16.529], [5.68, 2.697, 23.735], [5.634, 4.447, 21.777], [1.799, 6.204, 22.244], [2.916, 7.954, 21.961], [6.705, 4.469, 18.045], [8.164, 7.949, 21.971], [9.64, 7.95, 23.355], [2.896, 6.488, 18.267], [4.399, 6.022, 19.553], [5.635, 7.943, 21.776], [8.494, 2.697, 23.788], [9.642, 0.951, 23.354], [5.68, 6.196, 23.736], [2.958, 9.743, 17.729], [0.384, 4.453, 21.763], [5.416, 1.118, 19.683], [9.109, 1.285, 18.862], [2.107, 4.482, 18.433], [0.437, 2.703, 23.72], [5.509, 4.349, 19.697], [3.867, 3.33, 16.327], [4.383, 4.451, 23.357], [5.679, 9.7, 23.726], [2.196, 6.381, 14.29], [9.772, 6.443, 19.296], [2.918, 0.952, 21.959], [2.555, 5.709, 16.362], [4.383, 7.95, 23.357], [3.846, 10.127, 16.012], [6.901, 6.184, 20.09], [0.455, 0.827, 19.525], [2.914, 4.456, 21.961], [0.436, 6.201, 23.721], [8.023, 9.953, 18.272], [0.389, 0.957, 21.763], [4.384, 0.95, 23.355], [1.513, 0.564, 17.916], [4.365, 2.783, 19.464], [8.166, 0.95, 21.968], [8.164, 5.963, 18.217], [3.237, 2.703, 23.772], [3.237, 6.204, 23.776], [9.99, 3.121, 15.193], [10.085, 9.412, 13.881], [4.438, 3.749, 14.695], [3.288, 7.894, 14.838], [9.514, 6.82, 15.106], [3.489, 0.714, 11.846], [9.4, 6.351, 13.381], [3.778, 2.474, 13.716], [7.237, 3.694, 13.337], [1.672, 8.077, 18.057], [1.006, 9.876, 13.035], [2.293, 3.974, 16.741], [0.885, 3.061, 16.439], [1.131, 2.669, 20.108], [0.796, 4.514, 14.226], [9.226, 4.096, 18.819], [0.651, 7.233, 15.288], [9.048, 10.488, 14.825], [9.766, 4.941, 10.889], [1.491, 5.995, 12.175], [4.661, 9.61, 13.377], [8.257, 7.994, 15.223], [9.891, 1.474, 14.478], [10.296, 4.972, 12.708]]}, "structure_after_r2SCAN": {"cell_angstrom": [10.5, 10.5, 29.0], "elements": "O Si Si O O Si Si O O Si O O O O O O Si Si O O O O O Si O O O O O Si O O Si Si Si O O O O O Si O Si O O Si O Si O O O O O O Si Si Si O Si O Si O O O O O Si Si Si O O O O O O O Hf O O Hf Hf O Hf O Hf O O Hf O O O Hf O O Hf O Hf O O Hf O O O O Hf O O O Hf Hf O O O Hf O Hf O Hf O O O Hf O Hf O Hf O O O Hf O O Hf O O Hf O Hf O O O Hf O O Ti O Ge O Ge O O O Ge O Ge Ge O O O O O Ge O O O O O Ti", "tags": "011101101001001000001100111100000101100011010011010001100011010011011000122121121211212112122221111211222212211222212111211221121211122122112122111111111111111111111111", "positions_angstrom": [[3.617, 1.126, 7.345], [1.377, 1.318, 10.695], [6.866, 1.601, 10.945], [8.149, 1.028, 10.194], [2.63, 7.328, 5.519], [6.902, 6.498, 11.801], [2.881, 1.566, 12.887], [6.095, 4.151, 5.756], [6.03, 8.423, 15.252], [1.507, 3.139, 6.141], [9.418, 0.23, 5.972], [2.07, 8.05, 10.067], [2.141, 4.634, 5.902], [0.182, 6.115, 5.964], [6.11, 2.758, 10.09], [10.441, 2.784, 5.809], [6.279, 2.517, 5.946], [1.749, 6.162, 6.295], [7.219, 9.412, 6.824], [8.988, 1.961, 7.895], [6.003, 0.288, 11.226], [7.255, 2.222, 12.372], [2.459, 2.173, 5.245], [8.832, 9.543, 6.925], [6.93, 5.089, 12.543], [4.448, 8.784, 10.887], [6.998, 7.74, 12.841], [6.374, 3.509, 14.708], [9.32, 8.074, 6.529], [2.61, 7.685, 8.614], [4.846, 8.746, 6.286], [6.202, 2.205, 7.545], [6.778, 5.261, 6.746], [7.268, 8.528, 14.228], [9.443, 6.507, 6.9], [0.108, 1.57, 9.765], [9.143, 3.74, 13.572], [1.699, 2.822, 7.736], [9.465, 6.393, 8.532], [7.808, 2.2, 5.494], [1.36, 7.435, 11.374], [5.527, 6.523, 10.958], [3.26, 8.761, 6.062], [10.335, 7.46, 10.876], [5.09, 1.649, 5.229], [9.194, 1.832, 6.271], [2.658, 1.508, 9.717], [4.747, 10.035, 11.844], [9.324, 9.931, 8.424], [7.964, 6.64, 10.618], [3.969, 6.852, 8.928], [2.619, 8.9, 7.54], [6.53, 4.688, 8.246], [0.911, 10.42, 11.411], [4.588, 9.055, 14.874], [3.077, 2.262, 8.372], [6.088, 8.315, 7.192], [6.265, 6.781, 6.701], [9.451, 6.296, 10.147], [1.716, 2.319, 11.983], [3.602, 1.123, 5.714], [4.007, 5.13, 13.934], [8.343, 5.433, 6.402], [1.749, 6.509, 7.902], [9.264, 5.812, 16.433], [2.158, 0.537, 13.941], [5.746, 3.326, 8.623], [9.291, 0.939, 9.093], [5.024, 7.623, 9.911], [5.972, 8.356, 8.824], [3.092, 10.142, 5.212], [4.138, 3.494, 8.472], [4.739, 10.051, 19.28], [0.849, 7.985, 21.743], [0.897, 9.736, 23.698], [10.111, 9.478, 19.322], [2.263, 9.735, 22.223], [1.885, 8.303, 12.668], [7.707, 10.098, 14.006], [7.512, 2.728, 22.242], [0.896, 8.044, 19.671], [6.101, 0.983, 21.753], [8.33, 2.734, 18.093], [7.081, 1.037, 18.053], [10.104, 4.479, 23.334], [4.693, 7.912, 17.966], [8.956, 9.732, 23.763], [0.881, 4.55, 19.638], [2.129, 6.291, 20.054], [8.623, 4.478, 21.955], [8.861, 2.949, 16.228], [7.512, 6.229, 22.241], [3.699, 9.733, 23.758], [8.958, 6.232, 23.763], [2.263, 2.734, 22.22], [7.218, 9.726, 20.071], [6.09, 7.931, 19.48], [7.67, 7.96, 18.188], [7.339, 2.749, 20.124], [7.515, 9.73, 22.237], [2.072, 9.708, 20.163], [9.158, 10.173, 16.49], [6.142, 2.728, 23.714], [6.096, 4.478, 21.755], [2.262, 6.235, 22.223], [3.378, 7.985, 21.939], [7.112, 4.483, 18.062], [8.627, 7.98, 21.95], [10.102, 7.981, 23.333], [3.301, 6.457, 18.177], [4.8, 6.006, 19.486], [6.098, 7.974, 21.755], [8.957, 2.728, 23.767], [10.104, 0.981, 23.332], [6.143, 6.226, 23.714], [3.389, 9.716, 17.84], [0.847, 4.483, 21.742], [5.882, 1.11, 19.679], [9.589, 1.318, 18.78], [2.457, 4.461, 18.358], [0.899, 2.734, 23.699], [5.916, 4.362, 19.688], [4.035, 3.212, 16.175], [4.845, 4.482, 23.336], [6.142, 9.73, 23.704], [2.44, 6.37, 14.199], [10.198, 6.48, 19.284], [3.38, 0.982, 21.937], [2.856, 5.68, 16.281], [4.845, 7.981, 23.336], [4.122, 10.051, 16.061], [7.293, 6.233, 20.084], [0.913, 0.86, 19.509], [3.376, 4.487, 21.939], [0.898, 6.232, 23.7], [8.472, 9.98, 18.295], [0.851, 0.988, 21.741], [4.847, 0.981, 23.334], [2.07, 0.671, 17.974], [4.811, 2.75, 19.45], [8.629, 0.98, 21.947], [8.542, 5.998, 18.255], [3.7, 2.733, 23.75], [3.7, 6.235, 23.755], [10.236, 3.058, 15.1], [10.324, 9.33, 13.924], [4.636, 3.672, 14.569], [3.526, 7.882, 14.726], [9.744, 6.782, 15.052], [3.507, 0.55, 11.799], [9.596, 6.268, 13.353], [4.049, 2.423, 13.506], [7.418, 3.639, 13.313], [2.093, 8.075, 18.02], [1.191, 9.879, 13.048], [2.532, 3.952, 16.653], [1.088, 3.08, 16.406], [1.562, 2.706, 20.107], [1.008, 4.419, 14.136], [9.632, 4.134, 18.817], [0.896, 7.137, 15.234], [9.248, 10.413, 14.781], [9.944, 4.9, 10.835], [1.658, 5.995, 12.132], [4.893, 9.711, 13.414], [8.464, 7.93, 15.125], [10.071, 1.406, 14.411], [10.486, 4.901, 12.646]]}, "run_times": ["melt and quench of 2 cells with the learned potential PET-MAD, 64 runs (168 atoms): 2,478 to 6,967 s each on 4 vCPUs (AMD EPYC, Intel Xeon).", "r²SCAN relaxation, 127 runs (168 atoms): 91 to 1,007 s each on 16 vCPUs (AMD EPYC, Intel Xeon).", "HSE06 single point, 4 runs (168 atoms): 656 to 1,028 s each on 16 vCPUs (AMD EPYC, Intel Xeon)."]}